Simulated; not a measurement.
{"formula": "NiGeP3", "space_group": "Cc", "property": "optical response and colour of a metal", "method": {"name": "r²SCAN", "program": "dft", "known_error": "In our tests on 21 metals, its reflectance near 633 nm missed the measured one by 4 percentage points in the median, but by 19 to 28 in copper, TiN and AuAl₂, and in an earlier test by 38 in VN."}, "notes": ["The spectrum is that of independent particles, without local fields or spin–orbit coupling. The free electrons' damping isn't calculated, but taken as 0.1 eV. The transitions between bands are smeared by 0.1 eV, and their lifetimes, which would smooth peaks and dips, are left out.", "A reflectance is a flat surface's at normal incidence, and the colour is that of its mirror reflection in daylight. They and ε are means over polarisations. The film is free-standing and has that mean ε, and the sunlight is AM1.5G. The sphere is far smaller than the wavelength, and a value for a range is a mean over photon energy. The dip is the lowest clear local minimum from 390 to 750 nm, and its place is only rough.", "The lowest plasmon is taken as the first energy at which ε₁ rises through zero with an ε₂ under 2, or under 5 if that zero is sharp. The strongest peak of energy loss can lie far higher. Over 8 eV ε₁ often grazes zero, so the plasmon can be many eV wide, and another zero could have counted. Its energy hasn't been tested against measurement."], "values": {"unscreened_plasma_energy_of_free_electrons_eV": 3.72, "least_unscreened_plasma_energy_over_polarisations_eV": 2.91, "polarisation_of_plasmon_and_onset": "in the direction in which the crystal conducts best", "lowest_plasmon_eV": 19.64, "interband_onset_eV": null, "reflectance_percent": {"450 nm": 42, "550 nm": 46, "633 nm": 45, "650 nm": 44}, "permittivity_at_633_nm": {"ε1": 10, "ε2": 16}, "dip_in_reflectance": {"wavelength_nm": 410, "reflectance_percent": 42}, "interband_ε2": {"0.5 eV": 32, "0.75 eV": 31, "1 eV": 27, "1.25 eV": 17, "1.5 eV": 13, "2 eV": 16, "3 eV": 14, "5 eV": 14}, "colour_CIELAB": {"L*": 73, "a*": 0, "b*": 3, "C*": 3}, "sunlight_absorbed_by_an_opaque_piece_percent": 51, "daylight_through_a_10_nm_film_percent": 28, "width_of_hyperbolic_range_eV": 0.0, "absorption_of_a_small_sphere_in_water_um2_per_um3": {"400 to 700 nm": 11, "700 to 1350 nm": 6.9}, "mean_interband_ε2_from_800_to_2500_nm": 23}, "structure": {"cell": {"a": 5.28, "b": 10.638, "c": 6.133, "beta": 111.85}, "sites": [["Ni", "4a", 0, 0.0915, 0], ["Ge", "4a", 0.2243, 0.4352, 0.0814], ["P", "4a", 0.2156, 0.2622, 0.5476], ["P", "4a", 0.2358, 0.0702, 0.4056], ["P", "4a", 0.2644, 0.2325, 0.9191]], "relaxed_in": "r²SCAN", "starting_structure": "a calculated one from the Alexandria database"}, "ground_state": {"method": "r²SCAN", "program": "dft", "energy_above_hull_meV_per_atom": 56, "magnetic_order": "none"}, "notes_on_the_results": {"notes": ["The free electrons' plasma energy is 3.72 eV (4.3 perpendicular to the bc plane, 3.8 along b and 2.9 along c). The plasmon is given for light polarised in the direction in which the crystal conducts best. That polarisation's ε₁ first rises through zero at 0.74 eV, but with an ε₂ of 36 that is too damped to count as a plasmon. The lowest zero that is sharp, or has little loss, is the plasmon at 19.64 eV.", "Up to 8 eV, the mean ε₂ of the transitions between bands has local peaks of 17 at 2.1 eV and 19 at 3.6 eV. For light polarised in the direction in which the crystal conducts best, the ε₂ of the transitions between bands is already over 1 at 0.3 eV, the lowest energy that is looked at, so no onset is given. A clear window, in which it stays under 1 just above the plasmon, is looked for only where the plasmon lies under 5 eV.", "At 633 nm, depending on the polarisation, the reflectance runs from 41 to 51%, a contrast of 10 points.", "Between 0.5 and 5 eV, a small sphere of it in water absorbs with its most prominent peak at 1.28 eV, where its cross-section for each volume is 8.5 μm² per μm³ and ε is 0.74 + 11i for the polarisation that absorbs most. By 5 eV that cross-section has risen further, to 38. The sphere's plasmon needs ε₁ near −3.5 and a small ε₂.", "From 0.56 eV to 1.55 eV, ε₁ is negative for one polarisation and positive for another, and that is the widest of several such stretches. But to count as hyperbolic it has to be larger in size than ε₂ in both, and no such range is 0.05 eV wide. Within that stretch it comes nearest at 0.68 eV, where ε is −10 + 27i along b and 13 + 35i perpendicular to the ab plane."]}, "run_times": {"this_property": ["r²SCAN single point with independent-particle optics (10 atoms, 448 k-points, 108 bands, k·p interpolation between the k-points): 56 s on 16 vCPUs (AMD EPYC)."]}}